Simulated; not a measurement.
{"formula": "FeB4", "space_group": "Pnnm", "property": "core-level shift in X-ray photoemission", "of": {"line": "B 1s", "reference": "ZrB₂, in space group 191"}, "method": {"name": "r²SCAN without spin–orbit coupling, with a core electron lifted to the Fermi level on one atom in a supercell of 80 atoms, and the valence electrons relaxed (ΔSCF). Our own script subtracts the reference crystal's result", "program": "VASP 6.6.1", "known_error": "Our only tests on magnets were ten lines of Fe, Co, Ni, NiO, Co₃Sn₂S₂, CuBi₂O₄ and VN (to which r²SCAN gives moments), of which divalent Cu's lay 1.5 eV below the measured one, and the others from 0.7 below to 0.4 above, while in ionic oxides without moments most lines were about 1 eV too high."}, "notes": ["The sites of B are numbered as the structure lists them, and a value without a site is the mean over its atoms.", "A positive shift is a higher binding energy than the reference's. The initial-state part is from the level's depth in the ground state, and the screening part is positive where the hole is screened less well than in the reference. Satellites, vibrations and surfaces are left out.", "The level's depth is from the crystal's own cell, and the screening part from two runs of the supercell with the same settings, with the hole and without. There the hole's atom is a species of its own, and the others may have softer PAW files.", "The reference was calculated at its measured structure.", "The remaining notes are on the crystal's structure and ground state.", "The measured crystal that matches it was made under high pressure, and may be only metastable at normal pressure.", "r²SCAN puts the magnetic metals Cr, Fe and Co too low in energy beside many of their compounds, so one that has been made can seem unstable, most of all where that element is among its competing phases."], "caution": "The crystal's structure or ground state is in some doubt; see the notes after the results.", "values": {"binding_energy_from_the_fermi_level_eV": 188.35, "binding_energy_shift_eV": 0.45, "initial_state_part_eV": 0.68, "screening_part_eV": -0.23, "binding_energy_from_the_fermi_level_by_site_eV": {"B1": 188.53, "B2": 188.17}, "binding_energy_shift_by_site_eV": {"B1": 0.63, "B2": 0.27}, "initial_state_part_by_site_eV": {"B1": 0.78, "B2": 0.58}, "screening_part_by_site_eV": {"B1": -0.14, "B2": -0.31}, "counted_from": "the Fermi level", "reference_counted_from": "the Fermi level"}, "structure": {"cell": {"a": 4.515, "b": 5.251, "c": 2.997}, "sites": [["Fe", "2a", 0, 0, 0], ["B", "4g", 0.1618, 0.3731, 0], ["B", "4g", 0.2478, 0.6874, 0]], "relaxed_in": "r²SCAN", "starting_structure": "a measured one from the Crystallography Open Database"}, "ground_state": {"method": "r²SCAN", "program": "our DFT code", "energy_above_hull_meV_per_atom": 14, "magnetic_order": "ferromagnetic", "kind_of_order_is_decided_in_this_method": false}, "notes_on_the_results": {"notes": ["The spins were started in the crystal's ferromagnetic order. The reference, ZrB₂, is calculated with no moments allowed, so any shift includes what the moments themselves do. With the hole, the moments of other atoms changed markedly, which they may have no time to do in photoemission, so the energy may be too low.", "The remaining notes are on the crystal's structure and ground state.", "The magnetic order is undecided, since the lowest states are too close to rank with confidence. DFT often gives a metal weak moments that the real one lacks, so this one's may not be real."]}, "run_times": {"this_property": ["VASP, r²SCAN ground state with its core levels, 2 runs: 29 s (3 atoms, 8,379 k-points) and 3.3 min (10 atoms, 1,232 k-points, spin-polarised) on 16 vCPUs (AMD EPYC).", "VASP, r²SCAN ΔSCF core-level binding energy from a ground state and a core-hole run, 3 runs: from 12 min (81 atoms, 48 k-points) to 35 min (80 atoms, 45 k-points, spin-polarised) on 16 vCPUs, summing to 79 min.", "Together these used 22 vCPU-hours.", "Its runs, timed or not, include those on its reference."]}}